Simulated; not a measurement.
{"formula": "ScTe", "space_group": "P6_3/mmc", "property": "surface energy and work function", "of": {"face": "(1 0 -1 1)", "termination": "half a plane of Te, with Te at 0.29 Å and Sc at 0.99 Å beneath it as cut"}, "method": {"name": "r²SCAN on a slab", "program": "dft", "known_error": "In our r²SCAN tests, work functions were 0.2 eV too low on average and up to 0.7 (37 faces of 16 crystals), and five elements' mean surface energies within 21% of measurement; compounds' are untested."}, "notes": ["The surface stress is rough: in our test on one face of a metal, it went from 0.8 to 1.9 N/m with the mesh and the thickness.", "The cut leaves half of one plane on each side, and a face that ends in a whole plane can have very different values.", "The cut breaks 15.3 Sc–Te (2.89 to 2.99 Å) bonds per nm², for the two new faces together.", "The slab is bare and stoichiometric. A learned potential (PET-OMat) chose its cut and starting positions, from which r²SCAN relaxed it, with its middle held. A reconstruction may have been missed, and no other thickness was tried.", "The values leave out spin–orbit coupling.", "The remaining notes are on the crystal's structure and ground state.", "A real form can lie above another if it is made at high pressure or temperature. DFT can also misrank two forms, as r²SCAN puts rutile above anatase, and hcp Co above bcc."], "structure": {"cell": {"a": 4.133, "c": 13.736}, "sites": [["Sc", "4f", "1/3", "2/3", 0.6192], ["Te", "2a", 0, 0, 0], ["Te", "2c", "1/3", "2/3", 0.25]], "relaxed_in": "r²SCAN", "starting_structure": "a measured one from the Crystallography Open Database", "slab": {"atoms": 48, "thickness_A": 10.4, "surface_cell": {"a": 8.27, "b": 14.34, "gamma": 81.7}}}, "values": {"surface_energy_J_per_m2": 0.7, "work_function_eV": 3.74, "tensile_surface_stress_averaged_over_directions_N_per_m": 1.1, "outer_atoms_move_out_from_slab_middle_A": {"Te": 0.08}}, "ground_state": {"method": "r²SCAN", "program": "dft", "energy_above_hull_meV_per_atom": 19, "magnetic_order": "none"}, "notes_on_the_results": {"notes": ["Another cut of this face gives 0.65 J/m², as the mean of its two sides.", "The remaining notes are on the crystal's structure and ground state.", "The crystal lies 19 meV per atom above another structure of this formula, one from the Materials Project in space group P6_3/mmc too but with its atoms arranged differently."]}, "run_times": {"this_property": ["The learned potential PET-OMat, first guess at the structure, which DFT may not use (8 atoms): 7 s on 4 vCPUs (Intel Xeon).", "The learned potential PET-OMat, screening and relaxations of candidate slabs, 3 runs (at most 112 atoms): from 21 s (1 face) to 3.1 min (14 faces) on 16 vCPUs (Intel Xeon), summing to 4.2 min.", "r²SCAN relaxation in a fixed cell, 4 runs (cell with vacuum): from 65 s (24 atoms, 27 k-points, 4 steps) to 6.4 min (48 atoms, 15 k-points, 5 steps) on 16 vCPUs (AMD EPYC), summing to 12 min.", "r²SCAN single point, 6 runs: from 23 s (16 atoms, 112 k-points, cell with vacuum) to 4.1 min (48 atoms, 28 k-points, cell with vacuum) on 16 vCPUs, summing to 9.2 min.", "r²SCAN single point, 2 runs (8 atoms, 1,064 k-points): 75 s to 1.7 min each on 4 vCPUs (AMD EPYC).", "Together these used 6.9 vCPU-hours.", "These runs were for 4 cuts of its faces together."]}}